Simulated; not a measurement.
{"formula": "SrAgTeF", "space_group": "P4/nmm", "property": "Seebeck coefficient against doping and temperature", "of": {"carriers": "holes"}, "method": {"name": "Boltzmann equation at a constant relaxation time, on r²SCAN's bands with spin–orbit coupling", "program": "The DFT code and BoltzTraP2 26.3.1", "known_error": "In our only tests with gaps over 1 eV in r²SCAN, on three oxides and TiCoSb, whose gaps reach 2.2 eV, it fell short of all 14 measured coefficients, typically by a third. Our checks add no k-points between the lines that a note describes, so a value can occasionally be off by several times what they show, above all where many bands cross near an edge, as in a supercell."}, "notes": ["Each mass is that of one parabolic band with as many holes and the same conductivity or Seebeck coefficient.", "While one sign of carrier conducts, the coefficient depends on how the relaxation time changes with energy, and not on its length. The second set of values has scattering in proportion to the density of states, which in doped crystals missed measurements by more, nearly always falling short, and sometimes had the wrong sign.", "Doping only moves the Fermi level in the static crystal's bands, which is crude at 10²¹ per cm³. Phonon drag and polarons are left out, and whether the crystal can be so doped or so heated isn't calculated.", "The remaining notes are on the crystal's structure and ground state.", "r²SCAN puts Cu's and Ag's filled d levels too high, so such a compound's gap is typically 0.6 to 1.1 eV too narrow, and can close.", "With spin–orbit coupling a gap in r²SCAN is usually too narrow, so it needn't be nearer the real one than the gap without."], "caution": "Some of these results are doubtful; see the notes after them.", "structure": {"origin_choice": 2, "cell": {"a": 4.333, "c": 9.697}, "sites": [["Ag", "2a", 0.75, 0.25, 0], ["Sr", "2c", 0.25, 0.25, 0.3657], ["Te", "2c", 0.25, 0.25, 0.8013], ["F", "2b", 0.75, 0.25, 0.5]], "relaxed_in": "r²SCAN", "starting_structure": "a calculated one from the Materials Project"}, "values": {"net_doping_per_cm3": [1e+18, 1e+19, 1e+20, 1e+21], "seebeck_coefficient_microvolt_per_K": {"300 K": [491, 293, 110, 45], "600 K": [580, 383, 196, 86], "900 K": [649, 451, 262, 118]}, "seebeck_coefficient_with_scattering_by_density_of_states_microvolt_per_K": {"300 K": [465, 268, 79, 19], "600 K": [531, 333, 139, 35], "900 K": [580, 382, 189, 58]}, "seebeck_coefficient_by_axis_microvolt_per_K": {"a": {"300 K": [491, 294, 110, 45], "600 K": [580, 382, 196, 85], "900 K": [648, 451, 261, 118]}, "c": {"300 K": [410, 219, 169, 81], "600 K": [656, 464, 308, 154], "900 K": [777, 582, 392, 206]}}, "conductivity_over_relaxation_time_1e18_per_ohm_m_s": {"300 K": [0.044, 0.43, 3.8, 25], "600 K": [0.036, 0.36, 3.3, 25], "900 K": [0.031, 0.31, 2.9, 24]}, "conductivity_over_relaxation_time_by_axis_1e18_per_ohm_m_s": {"a": {"300 K": [0.066, 0.65, 5.7, 38], "600 K": [0.054, 0.53, 5.0, 37], "900 K": [0.046, 0.46, 4.4, 36]}, "c": {"300 K": [0.00013, 0.0011, 0.0056, 0.18], "600 K": [0.0001, 0.001, 0.01, 0.21], "900 K": [0.00015, 0.0015, 0.016, 0.26]}}, "undoped_seebeck_coefficient_microvolt_per_K": {"900 K": -438}, "undoped_seebeck_coefficient_with_scattering_by_density_of_states_microvolt_per_K": {"900 K": -879}, "undoped_seebeck_coefficient_by_axis_microvolt_per_K": {"a": {"900 K": -280}, "c": {"900 K": -1034}}, "undoped_conductivity_over_relaxation_time_1e18_per_ohm_m_s": {"900 K": 0.00017}, "undoped_conductivity_over_relaxation_time_by_axis_1e18_per_ohm_m_s": {"a": {"900 K": 0.0002}, "c": {"900 K": 0.00011}}, "undoped_carriers_of_each_sign_per_cm3": {"900 K": 1400000000000000.0}, "fermi_level_below_the_valence_band_top_eV": {"300 K": [-0.09, -0.03, 0.06, 0.27], "600 K": [-0.23, -0.11, 0.02, 0.26], "900 K": [-0.4, -0.22, -0.03, 0.24]}, "conductivity_mass_in_electron_masses": {"300 K": [0.64, 0.65, 0.74, 1.1], "600 K": [0.78, 0.79, 0.85, 1.1], "900 K": [0.91, 0.92, 0.96, 1.2]}, "seebeck_mass_in_electron_masses": {"300 K": [0.98, 0.97, 0.87, 1.5], "600 K": [0.98, 0.98, 1.0, 1.5], "900 K": [1.1, 1.1, 1.2, 1.5]}, "highest_power_factor_over_relaxation_time_1e10_W_per_m_K2_s": {"300 K": 5.3, "600 K": 18, "900 K": 34}, "doping_at_that_power_factor_per_cm3": {"300 K": 4e+19, "600 K": 1e+21, "900 K": 1e+21}, "seebeck_coefficient_at_that_power_factor_microvolt_per_K": {"300 K": 169, "600 K": 86, "900 K": 118}, "with_a_coefficient_of_at_least_100_microvolt_per_K": {"highest_power_factor_over_relaxation_time_1e10_W_per_m_K2_s": {"600 K": 17}, "doping_at_that_power_factor_per_cm3": {"600 K": 7e+20}, "seebeck_coefficient_at_that_power_factor_microvolt_per_K": {"600 K": 100}}, "gap_of_these_bands_eV": 1.65}, "ground_state": {"method": "r²SCAN", "program": "dft", "energy_above_hull_meV_per_atom": 0, "magnetic_order": "none"}, "notes_on_the_results": {"notes": ["The bands have a gap of 1.65 eV, against a gap of 1.86 eV without spin–orbit coupling.", "Within 0.3 eV of their top, the valence bands have maxima at Γ (one valley).", "The sums count the calculated bands' states within 1.2 eV of the band edges, with BoltzTraP2's limit on the Fermi function's argument (fd._FD_XMAX) set to 60. For the second set, our script finds the mean squared velocity at each energy in bins of 0.005 meV, on up to eight randomly shifted k-meshes.", "BoltzTraP2 interpolated the bands from 207 k-points that symmetry leaves distinct, and misses further points near the edges by about 1 meV. The crystal's lattice planes lie up to 9.7 Å apart, so each k-point near a band edge was put on a line of 12 across the zone, at right angles to those planes. As a check, the sums were repeated with lines of half as many, and with a Fourier series that is smoother from one line to the next, each time with other random shifts. That changes the given tables of Seebeck coefficients and conductivities by 3% or less, with a coefficient's size taken as at least 86 μV/K and at most 500.", "The undoped values hang on the gap, and the coefficient above all on the assumption that electrons and holes have the same relaxation time. At 900 K they hold only for a perfect crystal, since a real one's defects can outnumber so few carriers. At 300 and 600 K so few carriers cross the gap that they aren't given.", "The values without an axis are for grains of all orientations side by side. It can conduct under 5% as well along c as it does at best, so the coefficient there is of little use.", "The highest power factor is sought among the dopings of 10¹⁷ to 10²¹ per cm³ that give the coefficient the carriers' own sign, and leave the Fermi level within 0.5 eV of the gap. At 600 and 900 K it is still rising at one of those limits. At 600 K its coefficient is under 100 μV/K in size, so the carriers' own conduction of heat would leave a poor thermoelectric."]}, "run_times": {"this_property": ["r²SCAN+SOC single point with band energies, 3 runs (8 atoms, 64 k-points): from 14 s (bands at 32 k-points) to 16 s (bands at 43 k-points) on 16 vCPUs (AMD EPYC), summing to 44 s.", "r²SCAN+SOC single point with band energies (8 atoms, 64 k-points, bands at 107 k-points): 2.0 min on 4 vCPUs (Intel Xeon).", "BoltzTraP2, band interpolation and Boltzmann transport, 3 runs (8 atoms, 5 bands): from 8 s (207 irreducible k-points) to 9 s (145 irreducible k-points) on 4 vCPUs (AMD EPYC), summing to 26 s.", "BoltzTraP2, band interpolation and search for valleys (8 atoms, 5 bands, 106 irreducible k-points): 2 s on 4 vCPUs (AMD EPYC).", "Together these used 22 vCPU-minutes."]}}